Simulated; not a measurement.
{"formula": "CsAgFeF6", "space_group": "Pnma", "property": "effective masses", "method": {"name": "r²SCAN+U without spin–orbit coupling or phonons, as the bare bands' conductivity masses, averaged over each edge's carriers at 300 K", "program": "The DFT code and BoltzTraP2 26.3.1"}, "notes": ["A carrier's mass is the harmonic mean over directions.", "The distance to the next band is the least at one k-point, among the states within 0.1 eV of the edge.", "The masses are averaged over magnetic domains.", "The moments are held in their order, which a real crystal may have lost at 300 K. Another order, even of nearly the same energy, can halve or double a heavy mass.", "Values are capped at 50 mₑ. A heavier mass is only rough, and the interpolation's noise can make it far too light.", "These masses can depend strongly on the U, and with the same U two codes differed by a quarter in one of our tests. Real carriers in such a crystal may hop as small polarons, which are left out.", "The remaining notes are on the crystal's structure and ground state.", "r²SCAN+U can choose the wrong magnetic order, or give one to a crystal that really has none."], "caution": "Some of these results are doubtful; see the notes after them.", "values": {"electron_mass_mₑ": 27, "electron_masses_by_direction_mₑ": {"along a": 11, "along b": "over 50", "along c": "over 50"}, "electron_density_of_states_mass_mₑ": 12, "effective_density_of_conduction_states_at_300_K_per_cm3": 1e+21, "distance_to_the_next_conduction_band_of_its_spin_eV": 0.0, "hole_mass_mₑ": 45, "hole_masses_by_direction_mₑ": {"along c": 22, "along b": "over 50", "along a": "over 50"}, "hole_density_of_states_mass_mₑ": 16, "effective_density_of_valence_states_at_300_K_per_cm3": 1.6e+21, "distance_to_the_next_valence_band_of_its_spin_eV": 0.0}, "structure": {"cell": {"a": 7.301, "b": 7.607, "c": 10.575}, "sites": [["Cs", "4c", 0.0213, 0.25, 0.3753], ["Ag", "4c", 0.1926, 0.25, 0.7449], ["Fe", "4a", 0, 0, 0], ["F", "4c", 0.0676, 0.25, 0.0093], ["F", "4c", 0.4387, 0.25, 0.8388], ["F", "8d", 0.124, 0.5134, 0.8387], ["F", "8d", 0.2256, 0.555, 0.0836]], "relaxed_in": "r²SCAN+U (U = 2.5 eV on Fe)", "starting_structure": "a measured one from the Crystallography Open Database"}, "ground_state": {"method": "r²SCAN+U", "program": "dft", "energy_above_hull_meV_per_atom": 0, "magnetic_order": "antiferromagnetic"}, "notes_on_the_results": {"notes": ["Electrons: 10.7 mₑ along a, 71 along b and 190 along c, with a harmonic mean of 26.6. Their density-of-states mass, with all bands and valleys, is 12.0 mₑ. At the edge's own wavevector, the next band of its spin lies 0.03 eV higher. Among the states within 0.1 eV of the edge, that vertical distance falls to zero.", "Holes: 21.8 mₑ along c, 81 along b and 110 along a, with a harmonic mean of 44.5. Their density-of-states mass, with all bands and valleys, is 16.2 mₑ. At the edge's own wavevector, the next band of its spin lies 0.04 eV lower. Among the states within 0.1 eV of the edge, that vertical distance falls to zero.", "The gap of these bands, 0.83 eV, is well under HSE06's, 2.48, but HSE06 can overstate the gaps of such compounds, so either may be the nearer.", "The magnetic cell is twice as large as the crystal's primitive cell. That folds the bands, so the next band can be the same one, brought from another wavevector.", "The remaining notes are on the crystal's structure and ground state.", "In its magnetic order, a distortion strains the crystal by up to 0.4% and shifts atoms by up to 0.08 Å, which is averaged out in the structure that is given.", "The crystal has moments on Ag, which has no U, and in our tests on such compounds the gap in r²SCAN+U was typically a third of HSE06's."], "on_the_method": {"known_error": "We have no test on magnets or on bands as narrow as its electrons' and holes', whose masses depend strongly on the functional and the U, and whose real carriers often hop as small polarons."}}, "run_times": {"this_property": ["r²SCAN+U single point with band energies, 8 runs (72 atoms, 36 k-points, spin-polarised): from 2.2 min (bands at 20 k-points) to 11 min (bands at 108 k-points) on 16 vCPUs (AMD EPYC), summing to 69 min.", "BoltzTraP2, band interpolation and Boltzmann transport (72 atoms, 30 bands, 97 irreducible k-points): 5 s on 4 vCPUs (AMD EPYC).", "Together these used 18 vCPU-hours."]}}